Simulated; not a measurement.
{"formula": "Tl3VSe4", "space_group": "I-43m", "property": "point defect", "of": {"defect": "Br on Se's site"}, "method": {"name": "r²SCAN+rVV10 supercell at one k-point, searched from several starting structures in PBEsol, corrected for its size, and set against HSE06's band edges", "program": "VASP 6.6.1, with our DFT code for the band edges and the permittivity, our DFT code for the search for higher spins, and pydefect 0.10.1 for the correction"}, "notes": ["Charges from +1 to −1 were calculated, in a supercell of 48 atoms whose images lie 10.9 Å apart. There, at one mean-value k-point, away from Γ, VASP relaxed nine defect structures with PBEsol, and then, with r²SCAN+rVV10, the best at each charge that the defect held. A relaxation stops, often at its first step in the second functional, once it is predicted to gain under 4 meV more in the first or 8 meV in the second, and that gain is counted. One that runs out of steps may have up to 50 meV left. The size correction (after Kumagai and Oba) uses a static permittivity of 21.", "The remaining notes are on the crystal's structure and ground state.", "The gap in r²SCAN+rVV10 is typically 20 to 30% too narrow, by our tests."], "structure": {"cell": {"a": 7.729}, "sites": [["Tl", "6b", 0, 0.5, 0.5], ["V", "2a", 0, 0, 0], ["Se", "8c", 0.1703, 0.1703, 0.1703]], "relaxed_in": "r²SCAN+rVV10", "starting_structure": "a calculated one from the Materials Project"}, "values": {"host_band_gap_eV": 2.3, "stable_charges": [1, 0, -1], "further_charges_may_be_stable": true, "transition_levels": [{"charges": "+1/0", "above_valence_band_eV": 1.4, "below_conduction_band_eV": 0.9}, {"charges": "0/-1", "above_valence_band_eV": 1.57, "below_conduction_band_eV": 0.73}], "formation_energy_with_fermi_level_at_valence_band_top_eV": {"+1": -0.51, "0": 0.89, "-1": 2.46}, "formation_energy_with_fermi_level_in_mid_gap_eV": 0.64, "growth_for_these_energies": {"favours_the_defect": "most", "chemical_potentials_from_elements_at_0_K_eV": {"Br": -1.49, "Se": -0.5}, "in_equilibrium_with": ["solid TlBr from the Materials Project", "solid V₃Se₄ from the Materials Project", "solid Tl₆SeBr₄ (structure by analogy)"]}, "unpaired_electrons": {"+1": 0, "0": 1, "-1": 2}, "capture_of_a_carrier": {"charge_before": 0, "captures": "hole", "zero_phonon_line_eV": 1.4, "relaxation_energy_eV": 0.31, "mean_phonon_energy_meV": 23, "huang_rhys_factor": null, "classical_barrier_to_nonradiative_capture_eV": null, "emission_peak_if_radiative_eV": 1.09, "emission_width_at_300_K_eV": 0.31}}, "ground_state": {"method": "r²SCAN+rVV10", "program": "our DFT code", "energy_above_hull_meV_per_atom": 0, "magnetic_order": "none"}, "notes_on_the_results": {"notes": ["Aligned by the mean electrostatic potential, HSE06's valence-band top lies 0.17 eV below r²SCAN+rVV10's, and its conduction-band bottom 0.37 eV above r²SCAN+rVV10's, whose gap is 1.76 eV with the supercell's settings. These values leave out spin–orbit coupling, which narrows the ground state's gap by 0.02 eV. Unless it is said below, a deep level stays put while those edges move, so its depth changes by that edge's shift.", "At a charge of +1, it has 1 V at 2.36 Å, where Se had 1 V at 2.28 Å. At a charge of 0, with one unpaired electron and 71% of the atoms' spin on one V, it has 1 V at 2.42 Å, where Se had 1 V at 2.28 Å. At a charge of −1, with two unpaired electrons and 76% of the atoms' spin on one V, it has 1 V at 2.48 Å, where Se had 1 V at 2.28 Å.", "Where a closed shell's last filled and first empty orbitals lay close in energy and were at least partly localised, our DFT code relaxed it in r²SCAN+rVV10 both without spin and as a triplet. For the charge of −1, where they lay 0.02 eV apart, the triplet was then relaxed in VASP too, and there it lies 1.63 eV lower than the closed shell once the spread carriers have moved with the band edges (0.89 eV lower before), and so takes its place. No state with opposed spins and no net moment was sought.", "At a charge of 0 the defect can capture a hole from the valence-band top, which frees 1.40 eV. The atoms then move, by 3.4 amu^½ Å in mass-weighted distance, and give 0.31 eV to phonons, so the emission peaks at 1.09 eV. Of that relaxation, 0.11 eV is the correction for the cell's size, mostly for the ions' polarisation beyond it. The motion and its forces are only those within the cell. By the forces that set off that motion, the phonons' mean energy is 23 meV. That makes the band 0.20 eV wide at half its height in the cold, and 0.31 eV at 300 K. The classical barrier to capture and the Huang–Rhys factor are too sensitive to the small forces that were left on the initial structure to be given. Any error in HSE06's gap passes into these energies. Stiff modes rule the phonons' mean energy, so a Huang–Rhys factor made from it would be a lower bound. In our tests in GaN, this method's emission peaks were 0.15 to 0.9 eV too low.", "At a charge of −1 the extra electrons spread widely from each of the search's usual starting structures that settled in PBEsol, whose conduction band lies too low. So three distorted starting structures were relaxed again at a k-point where that band lies 0.13 eV higher. None gave a settled structure with those electrons localised in the gap. The triplet at that charge comes from a separate test. A DX centre isn't ruled out.", "Br₂ is taken as no richer than at 1000 K and 1 bar, and all else is at 0 K. With the Fermi level less than 0.51 eV above the valence-band top its energy is below zero, so it would form until it had pushed the Fermi level back.", "The charge 0 is stable by only 0.08 eV, which is within this method's error, so it may not be stable at all. Each charge's spin was chosen at a k-point that splits degenerate levels, and in PBEsol unless another came close there or a triplet was run as above, so a higher one may be the true one. Only the nearest neighbours are listed, so longer bonds may be left out."], "on_the_method": {"known_error": "Twenty donors' levels were 0.15 eV from measured ones on average, but the seven deeper than 0.1 eV were 0.4 off and the worst 1.4; formation energies were 0.5 eV off for Schottky and Frenkel pairs, nearly all in halides, and a like calculation of neutral oxygen vacancies was 0.8 eV off."}}, "run_times": {"this_property": ["Our DFT code, r²SCAN single point, 2 runs (8 atoms): 6 s (4×4×4 k-mesh) and 10 s (6×6×6 k-mesh) on 4 vCPUs (AMD EPYC).", "Our DFT code, r²SCAN single point with band energies, 2 runs (8 atoms, 4×4×4 k-mesh): 10 s (bands at 19 k-points) and 11 s (bands at 7 k-points) on 4 vCPUs (AMD EPYC).", "Our DFT code, HSE06 single point (8 atoms, 4×4×4 k-mesh): 25 s on 16 vCPUs (Intel Xeon).", "Our DFT code, r²SCAN single point with band energies (8 atoms, 5×5×5 k-mesh, bands at 4 k-points): 14 s on 4 vCPUs (Intel Xeon).", "Our DFT code, r²SCAN DFPT Γ-point phonons, permittivity and Born charges with their ground state (8 atoms, 4×4×4 k-mesh, further k-points of its own for the field's response): 1.7 min on 4 vCPUs (Intel Xeon).", "pydefect, finite-size charge corrections, 13 runs: 1 to 3 s each on 4 vCPUs, summing to 25 s.", "Our DFT code, r²SCAN+rVV10 relaxation of a supercell's atoms, to compare its spins, 2 runs (48 atoms, 1 k-point): 56 s (2 steps) and 17 min (spin-polarised, 5 steps) on 4 vCPUs (Intel Xeon).", "Its runs, timed or not, include those on the perfect crystal, and any on an element, but not those behind its hull of competing phases."]}}